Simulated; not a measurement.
{"formula": "CuAlS2", "space_group": "P-4m2", "property": "self-trapping of a carrier as a small polaron", "of": {"carrier": "hole"}, "method": {"name": "r²SCAN supercell at one k-point, searched from several distortions in PBEsol, with the carrier's self-interaction avoided by taking its energy from an orbital of the distorted, neutral cell and its forces from a run with a twentieth of it", "program": "VASP 6.6.1, with our DFT code for the permittivities", "known_error": "In 34 cases in oxides and halides, of which only three were free holes, it agreed with measurement on whether a carrier traps itself."}, "notes": ["A starting distortion around a single atom was calculated for Cu and S, and for no other element.", "The remaining notes are on the crystal's structure and ground state.", "r²SCAN puts Cu's and Ag's filled d levels too high, so such a compound's gap is typically 0.6 to 1.1 eV too narrow, and can close."], "structure": {"cell": {"a": 3.709, "c": 5.326}, "sites": [["Cu", "1a", 0, 0, 0], ["Al", "1c", 0.5, 0.5, 0.5], ["S", "2g", 0, 0.5, 0.2529]], "relaxed_in": "r²SCAN", "starting_structure": "a calculated one from the Open Quantum Materials Database"}, "values": {"trapping_energy_eV": 0.0}, "ground_state": {"method": "r²SCAN", "program": "our DFT code", "energy_above_hull_meV_per_atom": 13, "magnetic_order": "none"}, "notes_on_the_results": {"notes": ["The supercell has 48 atoms, and its images lie 9.9 Å apart. In that cell, at one mean-value k-point, away from Γ, VASP relaxed five starting distortions with PBEsol, in which none bound the hole, and then the likeliest of them with r²SCAN. In r²SCAN, at that k-point, the undistorted cell's highest filled orbital is 73% on Cu and 25% on S, counting only what lies within spheres about the atoms.", "No self-trapped hole was found. From the likeliest starting structure it spread too far to count as localised in both functionals, even when the forces that it exerts on the atoms were artificially increased. So the trapping energy is given as 0. A large polaron, wider than the cell, isn't ruled out.", "The remaining notes are on the crystal's structure and ground state.", "The crystal lies 13 meV per atom above another structure of this formula, a measured one (COD 9009930) in space group I-42d."]}, "run_times": {"this_property": ["Our DFT code, r²SCAN single point (4 atoms, 108 k-points): 5 s on 4 vCPUs (AMD EPYC).", "Our DFT code, r²SCAN DFPT Γ-point phonons, permittivity and Born charges with their ground state (4 atoms, 192 k-points, further k-points of its own for the field's response): 41 s on 4 vCPUs (AMD EPYC).", "pydefect, finite-size charge corrections, 3 runs: 2 s each on 4 vCPUs (Intel Xeon), summing to 6 s."]}}